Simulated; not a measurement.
{"subject": "A step of wet etching: the Si–N bond of Si(OH)₃–N(CH₃)₂, attacked in water by H₃PO₄, with 3 further water molecules", "context": "The cluster is a free molecule that stands for one site of SiCN, with no lattice to hold it. The etchant is met in hot phosphoric acid. Clusters and etchants are crossed systematically, so this needn't be a workable etch, and one step's rate isn't a film's etch rate.", "cluster_smiles": "C[N:2](C)[Si:1](O)(O)O", "etchant_smiles": "[OH:3]P(O)(O)=O", "numbered_atoms": "1 is the centre, 2 leaves it, and 3 or an atom like it attacks. Protons on N, O, S and halogens are free to move, so the names are of the starting forms.", "total_charge": 0, "method": {"search": "A learned potential (OrbMol-v2), with a correction for the solvent that we fitted to DFT, searched at random for the complexes, intermediates and saddles, with protons passing directly or by way of the other molecules. It kept only paths on which the named etchant breaks the named bond, though a water may bind the centre too, and which leave the cluster's other bonds whole. So an attack by another of the molecules, on another bond or on a capping group may be faster. Most of that search ran on a quicker network that we taught to copy the potential, which then refined the lowest. All structures are closed shells, so no path by way of radicals, or of the solid's own electrons and holes, was searched.", "structures_and_vibrations": "B3LYP-D4 in PySCF, in a C-PCM continuum of water with SMD's radii (but at least 2 Å for metals), then converged the lowest candidates, followed each saddle downhill to both its ends by relaxations in short steps, and gave the vibrations, by differences of its forces. Its basis is def2-SVP on H to F, and def2-TZVP on heavier atoms without the main groups' f functions, with diffuse functions on N, chalcogens and halogens. Every structure, vibration and energy here is from DFT or beyond. ", "energies": "Final energies are single points by PySCF, in the def2-TZVPD basis with density fitting, in SMD's continuum of water at 25 °C, with SMD18's radii for Br and I and at least 2 Å for each metal. Elements past Kr have def2's scalar-relativistic core potentials, and there is no other relativity, no spin–orbit coupling and no counterpoise correction. The second continuum is C-PCM, with 1.2 times the van der Waals radii (1.32 Å for H, and at least 2.4 Å for metals) and no surface tensions. The values in a vacuum are on the same structures. There most ions with two or more negative charges don't bind their last electrons, which only the basis holds in. CCSD(T) is a composite estimate of its basis limit in a vacuum, with ωB97M-V's solvation energy added: Hartree–Fock in quadruple zeta, MP2's correlation extrapolated from triple and quadruple zeta (both by PySCF), and Psi4's DLPNO-CCSD(T) less its local MP2 in triple zeta, with its normal cut-offs, but for a tight one on pairs and looser ones on triples. The bases are jun-cc-pV(n+d)Z for H, B to F and Al to Cl, cc-pwCVnZ for the d block, and aug-cc-pwCVnZ less its highest diffuse shell for the heavier p block, with core potentials from Cu on. The d block's outer cores and the heavier p block's d shells are correlated, and other cores are frozen. On 14 small reactions of ours, the local approximation was 0.014 eV (0.6% of their mean size) from canonical CCSD(T) on average, and at most 0.04 eV (3%), and bound every complex a little too weakly.", "charges_and_bond_orders": "Charges, Wiberg's bond orders (both in intrinsic atomic orbitals) and frontier levels are ωB97M-V's in SMD. Atoms are numbered by their lines in that point's own structure, and angles are in degrees.", "free_energies": "A free energy adds to each method's energy the zero-point and thermal terms of a rigid rotor and harmonic oscillator, with Grimme's free-rotor entropy for soft modes, at 1 mol/L. Each state is the lowest arrangement that was found for it, with no symmetry number or entropy of conformers, so values are for one bond. Changes of conformer and of hydrogen bonds, the moves of protons away from an intermediate's centre or within the reactants' and products' complexes, and a metal's uptake of water are all taken to be fast.", "barriers_and_rates": "The barrier is the largest rise in free energy along the path, from the separate reactants, their complex, or any intermediate that is reached before that rise's top. B3LYP-D4, with estimated thermal terms, judges which minima off the path are so reached. But where such a minimum seemed deep enough to raise the barrier, and its way in lay within about 30 kJ/mol of that top, ωB97M-V at 25 °C settles it for all methods. Every method's barrier is along the path that is lowest by ωB97M-V, which needn't be its own lowest. Rates are Eyring's, with no tunnelling or recrossing. The continuum is that of pure water at 25 °C at every temperature, which is a rough stand-in for a hot or concentrated bath, and its own entropy is counted in the energy. Bringing molecules together costs a gas's entropy here, so a barrier from the separate reactants probably grows too fast with temperature, by roughly 15 kJ/mol in 100 K, and these rates give no reliable activation energy."}, "known_errors": "These calculations missed their check against measurements, in every method. On 31 measured rates of molecules in water, ωB97M-V's barriers are 13 kJ/mol (17%) off on average, which is over a hundredfold in rate. It orders 49 of 53 clearly different pairs of molecules' rates rightly, but its differences are about as far off as the measured ones are large. Against 19 etch rates of Si, Ge and their compounds, each taken as one site's barrier, it's 27 kJ/mol (30%) off, and orders only 16 of 21 clear pairs rightly, so it doesn't predict selectivities. Its 22 activation energies are 30 kJ/mol (51%) too low on average. No molecule tested an oxidation, fluoride's attack on Si, or any bond of Si or Ge but Si–O, and nothing tested HfO₂, ZrO₂, a low-k film or any III–V compound but AlN. For Si–N bonds, ωB97M-V's barriers are 38 kJ/mol (40%) too low on average against six etch rates of silicon nitride, and they wrongly make it faster than silica in dilute HF. In our own tests, three new searches in place of the one, with an earlier and less thorough way of following them up, moved 102 barriers by 4 kJ/mol (6%) on average, 13 of them by over 10, and by at most 26. Converging and vibrating the structures again in a triple-zeta basis on every atom moved 21 smaller cases' barriers by 1.2 kJ/mol (1.4%) on average, and by at most 4. The forces leave out the grid's response. Adding it, on a finer grid, moved 34 structures' free energies by 0.3 kJ/mol on average (0.4% of a typical barrier), and by at most 3.", "separate_reactants": {"about": "The zero of every level is the cluster alone at 1 mol/L, and the etchant together with its waters at 1 mol/L, each in the continuum.", "cluster": {"centre": "Si4", "centre's_charge": 1.89, "centre's_neighbours": [{"atoms": "Si4–N2", "group": "N(C)(C), which leaves", "length_ang": 1.695, "bond_order": 0.79, "charge": -0.72, "hydrogen_bonds_accepted": 0}, {"atoms": "Si4–O5", "group": "OH", "length_ang": 1.651, "bond_order": 0.72, "charge": -0.92, "hydrogen_bonds_accepted": 0, "angle_from_the_leaving_atom": 117}, {"atoms": "Si4–O6", "group": "OH", "length_ang": 1.644, "bond_order": 0.74, "charge": -0.92, "hydrogen_bonds_accepted": 0, "angle_from_the_leaving_atom": 107}, {"atoms": "Si4–O7", "group": "OH", "length_ang": 1.646, "bond_order": 0.74, "charge": -0.91, "hydrogen_bonds_accepted": 0, "angle_from_the_leaving_atom": 110}], "highest_filled_eV": -8.751, "lowest_empty_eV": 0.744}, "etchant_with_its_waters": {"molecules": "H₃PO₄ + 3 H₂O", "highest_filled_eV": -11.023, "imaginary_modes_counted_as_real_per_cm": ["14i"]}}, "mechanism": "associative: the centre takes a new group, and the bond breaks afterwards", "lowest_path_found": [{"point": "the reactants' complex", "molecules": "SiC₂H₁₀NO₃⁺ + H₂PO₄⁻ + 3 H₂O", "free_energy_at_25_C_kJ_per_mol": {"ωB97M-V": -29.2, "PBE0-D3(BJ)": -37.7, "r²SCAN-D4": -40.9, "LC-ωPBE-D3(BJ)": -33.2, "ωB97M-V in C-PCM": -28.8}, "energy_without_thermal_terms_by_ωB97M-V_kJ_per_mol": -100.5, "centre": "Si4", "centre's_charge": 1.92, "centre's_neighbours": [{"atoms": "Si4–N2", "group": "NH(C)(C), which leaves", "length_ang": 1.847, "bond_order": 0.51, "charge": -0.52, "hydrogen_bonds_accepted": 0}, {"atoms": "Si4–O5", "group": "OH", "length_ang": 1.621, "bond_order": 0.79, "charge": -0.9, "hydrogen_bonds_accepted": 0, "angle_from_the_leaving_atom": 108}, {"atoms": "Si4–O6", "group": "OH", "length_ang": 1.607, "bond_order": 0.83, "charge": -0.93, "hydrogen_bonds_accepted": 0, "angle_from_the_leaving_atom": 106}, {"atoms": "Si4–O7", "group": "OH", "length_ang": 1.607, "bond_order": 0.82, "charge": -0.93, "hydrogen_bonds_accepted": 0, "angle_from_the_leaving_atom": 106}]}, {"point": "saddle 1", "what": "Between the two ends of its descents, Si4–O11 forms.", "unstable_mode_per_cm": "37i", "that_mode_mostly_changes": ["Si4–O11"], "free_energy_at_25_C_kJ_per_mol": {"ωB97M-V": -13.3, "PBE0-D3(BJ)": -12.7, "r²SCAN-D4": -21.9, "LC-ωPBE-D3(BJ)": -10.6, "ωB97M-V in C-PCM": -16.5}, "energy_without_thermal_terms_by_ωB97M-V_kJ_per_mol": -93.0, "centre": "Si4", "centre's_charge": 1.88, "centre's_neighbours": [{"atoms": "Si4–N2", "group": "NH(C)(C), which leaves", "length_ang": 1.858, "bond_order": 0.53, "charge": -0.49, "hydrogen_bonds_accepted": 0}, {"atoms": "Si4–O5", "group": "OH", "length_ang": 1.632, "bond_order": 0.77, "charge": -0.91, "hydrogen_bonds_accepted": 0, "angle_from_the_leaving_atom": 99}, {"atoms": "Si4–O6", "group": "OH", "length_ang": 1.613, "bond_order": 0.82, "charge": -0.93, "hydrogen_bonds_accepted": 0, "angle_from_the_leaving_atom": 100}, {"atoms": "Si4–O7", "group": "OH", "length_ang": 1.613, "bond_order": 0.81, "charge": -0.92, "hydrogen_bonds_accepted": 0, "angle_from_the_leaving_atom": 100}, {"atoms": "Si4–O11", "group": "O(P)", "length_ang": 2.737, "bond_order": 0.09, "charge": -1.04, "hydrogen_bonds_accepted": 1, "angle_from_the_leaving_atom": 170}]}, {"point": "intermediate 1", "what": "an adduct", "molecules": "SiC₂H₁₂PNO₇ + 3 H₂O", "free_energy_at_25_C_kJ_per_mol": {"ωB97M-V": -42.5, "PBE0-D3(BJ)": -38.5, "r²SCAN-D4": -46.7, "LC-ωPBE-D3(BJ)": -40.6, "ωB97M-V in C-PCM": -44.8}, "energy_without_thermal_terms_by_ωB97M-V_kJ_per_mol": -125.2, "centre": "Si4", "centre's_charge": 1.84, "centre's_neighbours": [{"atoms": "Si4–N2", "group": "NH(C)(C), which leaves", "length_ang": 1.985, "bond_order": 0.41, "charge": -0.47, "hydrogen_bonds_accepted": 0}, {"atoms": "Si4–O5", "group": "OH", "length_ang": 1.665, "bond_order": 0.71, "charge": -0.92, "hydrogen_bonds_accepted": 0, "angle_from_the_leaving_atom": 87}, {"atoms": "Si4–O6", "group": "OH", "length_ang": 1.652, "bond_order": 0.74, "charge": -0.93, "hydrogen_bonds_accepted": 0, "angle_from_the_leaving_atom": 88}, {"atoms": "Si4–O7", "group": "OH", "length_ang": 1.653, "bond_order": 0.73, "charge": -0.93, "hydrogen_bonds_accepted": 0, "angle_from_the_leaving_atom": 88}, {"atoms": "Si4–O11", "group": "O(P)", "length_ang": 1.853, "bond_order": 0.47, "charge": -0.97, "hydrogen_bonds_accepted": 1, "angle_from_the_leaving_atom": 177}]}, {"point": "saddle 2", "what": "Between the two ends of its descents, Si4–N2 breaks.", "unstable_mode_per_cm": "46i", "that_mode_mostly_changes": ["N2–Si4"], "free_energy_at_25_C_kJ_per_mol": {"ωB97M-V": -13.0, "PBE0-D3(BJ)": -12.0, "r²SCAN-D4": -19.4, "LC-ωPBE-D3(BJ)": -7.8, "ωB97M-V in C-PCM": -19.1}, "energy_without_thermal_terms_by_ωB97M-V_kJ_per_mol": -86.4, "centre": "Si4", "centre's_charge": 1.92, "centre's_neighbours": [{"atoms": "Si4–N2", "group": "NH(C)(C), which leaves", "length_ang": 2.765, "bond_order": 0.11, "charge": -0.52, "hydrogen_bonds_accepted": 0}, {"atoms": "Si4–O5", "group": "OH", "length_ang": 1.647, "bond_order": 0.72, "charge": -0.87, "hydrogen_bonds_accepted": 1, "angle_from_the_leaving_atom": 79}, {"atoms": "Si4–O6", "group": "OH", "length_ang": 1.632, "bond_order": 0.76, "charge": -0.9, "hydrogen_bonds_accepted": 0, "angle_from_the_leaving_atom": 80}, {"atoms": "Si4–O7", "group": "OH", "length_ang": 1.622, "bond_order": 0.78, "charge": -0.92, "hydrogen_bonds_accepted": 0, "angle_from_the_leaving_atom": 77}, {"atoms": "Si4–O10", "group": "O(P)", "length_ang": 1.682, "bond_order": 0.62, "charge": -0.98, "hydrogen_bonds_accepted": 0, "angle_from_the_leaving_atom": 177}]}, {"point": "the products' complex", "molecules": "SiH₄PO₇⁻ + C₂H₈N⁺ + 3 H₂O", "free_energy_at_25_C_kJ_per_mol": {"ωB97M-V": -101.1, "PBE0-D3(BJ)": -107.4, "r²SCAN-D4": -111.8, "LC-ωPBE-D3(BJ)": -102.3, "ωB97M-V in C-PCM": -103.2}, "energy_without_thermal_terms_by_ωB97M-V_kJ_per_mol": -178.6, "centre": "Si4", "centre's_charge": 1.95, "centre's_neighbours": [{"atoms": "Si4–N2", "group": "NH₂(C)(C), which leaves", "length_ang": 4.583, "bond_order": 0, "charge": -0.33, "hydrogen_bonds_accepted": 0}, {"atoms": "Si4–O5", "group": "OH", "length_ang": 1.623, "bond_order": 0.78, "charge": -0.94, "hydrogen_bonds_accepted": 0}, {"atoms": "Si4–O6", "group": "OH", "length_ang": 1.628, "bond_order": 0.78, "charge": -0.94, "hydrogen_bonds_accepted": 0}, {"atoms": "Si4–O7", "group": "OH", "length_ang": 1.631, "bond_order": 0.76, "charge": -0.92, "hydrogen_bonds_accepted": 0}, {"atoms": "Si4–O10", "group": "O(P)", "length_ang": 1.652, "bond_order": 0.67, "charge": -0.99, "hydrogen_bonds_accepted": 0}]}], "barrier": {"at_25_C_kJ_per_mol": {"ωB97M-V": 29.5, "PBE0-D3(BJ)": 26.5, "r²SCAN-D4": 27.4, "LC-ωPBE-D3(BJ)": 32.9, "ωB97M-V in C-PCM": 25.8}, "range_over_the_methods_kJ_per_mol": 7.1, "that_range_as_percent_of_ωB97M-V's_barrier": 24, "by_ωB97M-V_it_runs": "from intermediate 1 to saddle 2", "its_parts_by_ωB97M-V_kJ_per_mol": {"energy_in_a_vacuum": 22.0, "the_continuum": 16.8, "zero_point_energy": -8.4, "thermal_enthalpy": 0.4, "minus_T_times_entropy": -1.3}, "the_same_rise_by_the_structures'_B3LYP-D4_kJ_per_mol": 19.0}, "rates": [{"celsius": 25, "barrier_by_ωB97M-V_kJ_per_mol": 29.5, "log10_of_the_rate_per_second_with_1_mol_per_L_of_etchant": {"ωB97M-V": 7.6, "PBE0-D3(BJ)": 8.2, "r²SCAN-D4": 8.0, "LC-ωPBE-D3(BJ)": 7.0, "ωB97M-V in C-PCM": 8.3}, "log10_of_the_dilute_rate_constant_from_the_separate_reactants_by_ωB97M-V_L_per_mol_s": "so high that the reactants' meeting would limit it"}, {"celsius": 80, "barrier_by_ωB97M-V_kJ_per_mol": 29.5, "log10_of_the_rate_per_second_with_1_mol_per_L_of_etchant": {"ωB97M-V": 8.5, "PBE0-D3(BJ)": 8.9, "r²SCAN-D4": 8.8, "LC-ωPBE-D3(BJ)": 8.0, "ωB97M-V in C-PCM": 9.1}}, {"celsius": 160, "barrier_by_ωB97M-V_kJ_per_mol": 29.5, "log10_of_the_rate_per_second_with_1_mol_per_L_of_etchant": {"ωB97M-V": 9.4, "PBE0-D3(BJ)": 9.5, "r²SCAN-D4": 9.7, "LC-ωPBE-D3(BJ)": 9.0, "ωB97M-V in C-PCM": 9.9}}], "net_reaction": {"about": "That bond's reaction with the neutral reagent, between separate molecules in the continuum with no explicit water, each at 1 mol/L but for water, which is pure. Against eight measured equilibria, ωB97M-V's net reactions are 28 kJ/mol (109%) too favourable for the four in which HF replaces a borate's OH, and 6 (47%) off on average for the rest.", "smiles": "CN(C)[Si](O)(O)O + O=P(O)(O)O >> CNC + O=P(O)(O)O[Si](O)(O)O", "free_energy_at_25_C_kJ_per_mol": {"ωB97M-V": -55.3, "PBE0-D3(BJ)": -53.9, "r²SCAN-D4": -58.1, "LC-ωPBE-D3(BJ)": -53.1, "CCSD(T)": -56.7, "ωB97M-V in C-PCM": -51.4}, "energy_without_thermal_terms_by_ωB97M-V_kJ_per_mol": -61.1}, "starts_in_the_search": 11129, "series": ["Si(OH)₃ bound to N, in which what changes is the group that leaves", "Si(OH)₃–N(CH₃)₂ with each etchant"], "structures_ang": {"the separate cluster": ["C -0.734 -1.609 0.202", "N -0.436 -0.232 -0.171", "C -1.621 0.531 -0.548", "Si 1.054 0.529 0.104", "O 1.184 1.485 1.444", "O 1.303 1.565 -1.148", "O 2.243 -0.597 0.274", "H 0.183 -2.155 0.464", "H -1.419 -1.657 1.071", "H -1.221 -2.142 -0.635", "H -2.350 0.585 0.283", "H -2.131 0.061 -1.409", "H -1.355 1.558 -0.833", "H 1.069 1.070 2.311", "H 1.915 2.305 -1.016", "H 2.316 -1.298 -0.391"], "the reactants' complex": ["C -1.686 -0.751 1.760", "N -0.423 -0.012 1.457", "C -0.583 1.458 1.676", "Si 1.074 -0.720 2.276", "O 0.882 -0.584 3.880", "O 2.313 0.162 1.755", "O 1.063 -2.291 1.937", "O 1.887 -0.248 -3.111", "P 1.509 0.426 -1.702", "O 0.317 -0.371 -1.215", "O 2.704 0.468 -0.794", "O 1.100 1.920 -2.022", "O -2.258 0.176 -1.893", "O -1.183 2.274 -3.245", "O 0.628 -2.979 -0.564", "H -1.913 -0.659 2.829", "H -1.562 -1.806 1.492", "H -2.499 -0.311 1.168", "H -1.427 1.811 1.070", "H -0.783 1.648 2.738", "H 0.335 1.972 1.368", "H 1.089 0.249 4.331", "H 2.495 0.282 0.767", "H 0.904 -2.616 0.997", "H 2.676 0.130 -3.536", "H -0.235 -0.134 0.432", "H -0.212 -3.449 -0.684", "H -2.711 0.441 -1.078", "H -1.343 -0.070 -1.609", "H 0.239 2.048 -2.541", "H -1.706 1.542 -2.825", "H -1.163 2.066 -4.192", "H 0.475 -2.069 -0.925"], "saddle 1": ["C -1.676 1.469 3.509", "N -1.309 0.137 2.928", "C -2.438 -0.838 3.070", "Si -0.644 0.246 1.197", "O 0.614 1.250 1.464", "O -1.927 0.854 0.432", "O -0.287 -1.305 0.938", "O -0.304 -0.870 -2.895", "P -0.259 0.650 -2.391", "O -1.658 1.161 -2.178", "O 0.638 0.721 -1.173", "O 0.365 1.443 -3.618", "O 1.076 -2.352 -1.135", "O 2.861 0.657 -4.041", "O 2.998 -0.460 -1.511", "H -1.975 1.325 4.554", "H -2.512 1.884 2.934", "H -0.811 2.138 3.453", "H -2.117 -1.819 2.704", "H -2.716 -0.902 4.129", "H -3.290 -0.476 2.482", "H 1.062 1.476 0.627", "H -1.904 1.008 -0.561", "H 0.237 -1.651 0.169", "H 0.175 -1.502 -2.292", "H -0.536 -0.228 3.503", "H 2.184 0.071 -1.287", "H 1.226 -3.309 -1.181", "H 1.955 -1.912 -1.219", "H 1.307 1.159 -3.835", "H 2.929 -0.035 -4.716", "H 3.056 0.205 -3.184", "H 3.681 -0.196 -0.876"], "intermediate 1": ["C -1.502 1.487 3.320", "N -1.144 0.188 2.692", "C -2.230 -0.802 2.915", "Si -0.530 0.323 0.810", "O 0.662 1.347 1.358", "O -2.032 0.886 0.413", "O -0.223 -1.301 0.854", "O -0.395 -0.924 -2.922", "P -0.506 0.536 -2.326", "O -1.911 1.032 -2.327", "O 0.132 0.493 -0.912", "O 0.382 1.461 -3.233", "O 1.060 -2.456 -1.377", "O 2.816 0.663 -3.665", "O 2.831 -0.391 -1.149", "H -1.731 1.333 4.384", "H -2.385 1.896 2.815", "H -0.667 2.187 3.220", "H -1.924 -1.777 2.524", "H -2.442 -0.882 3.991", "H -3.133 -0.464 2.392", "H 1.216 1.726 0.662", "H -2.190 1.046 -0.543", "H 0.185 -1.713 0.066", "H 0.159 -1.570 -2.381", "H -0.321 -0.163 3.192", "H 1.996 0.064 -0.910", "H 1.264 -3.384 -1.568", "H 1.916 -1.975 -1.305", "H 1.326 1.137 -3.434", "H 2.862 -0.051 -4.320", "H 2.999 0.234 -2.794", "H 3.462 -0.186 -0.442"], "saddle 2": ["C -2.242 2.879 -0.834", "N -1.102 2.284 -1.534", "C 0.091 3.129 -1.449", "Si -0.542 -0.197 -0.448", "O 0.570 -0.141 -1.663", "O -2.093 -0.427 -0.899", "O -0.306 0.809 0.802", "O 2.116 -1.836 1.057", "P 0.851 -2.716 0.719", "O -0.231 -1.739 0.147", "O 1.313 -3.650 -0.441", "O 0.326 -3.496 1.868", "O 1.771 -2.404 -2.638", "O -0.065 -1.985 4.141", "O 1.292 -0.078 2.829", "H -2.038 2.909 0.246", "H -3.149 2.276 -0.996", "H -2.455 3.912 -1.173", "H 0.902 2.714 -2.067", "H 0.441 3.169 -0.407", "H -0.100 4.165 -1.790", "H 0.599 0.649 -2.219", "H -2.544 0.294 -1.357", "H 0.259 0.523 1.562", "H -0.004 -2.593 3.365", "H -1.350 2.174 -2.519", "H 1.512 -3.196 -1.341", "H 1.258 -2.765 -3.379", "H 1.342 -1.544 -2.414", "H 0.790 -0.676 3.449", "H -1.011 -1.799 4.244", "H 1.851 0.500 3.371", "H 1.948 -1.144 1.770"], "the products' complex": ["C 1.294 -3.025 -0.731", "N 2.080 -1.792 -0.492", "C 3.548 -1.984 -0.463", "Si -2.245 -0.278 -0.373", "O -1.411 -0.713 -1.696", "O -3.051 1.129 -0.513", "O -3.327 -1.479 -0.162", "O 0.472 1.564 0.460", "P 0.085 0.506 1.472", "O -1.248 -0.215 0.943", "O -0.363 1.167 2.840", "O 1.107 -0.544 1.781", "O 1.012 0.452 -1.932", "O -1.494 3.296 -0.068", "O -2.093 3.137 2.598", "H 0.229 -2.767 -0.726", "H 1.511 -3.746 0.067", "H 1.572 -3.449 -1.704", "H 4.026 -1.013 -0.285", "H 3.801 -2.681 0.347", "H 3.879 -2.395 -1.426", "H -1.995 3.350 1.640", "H 1.763 -1.354 0.411", "H -4.049 -1.349 0.471", "H -0.532 -0.290 -1.880", "H 1.837 -1.083 -1.211", "H -1.042 1.911 2.760", "H 0.921 1.002 -1.110", "H -2.550 1.979 -0.415", "H -1.308 4.006 -0.700", "H -0.652 2.779 0.056", "H -3.005 2.820 2.696", "H 1.227 1.058 -2.656"]}, "run_times": ["search by a learned potential (OrbMol-v2) plus a model of solvation (33 atoms): 1,036 s on 32 vCPUs (AMD EPYC).", "convergence of saddles, with the descents to their ends, by B3LYP-D4 in C-PCM water, in PySCF, 2 runs (33 atoms): 847 to 860 s each on 16 vCPUs (AMD EPYC).", "relaxation of the lowest candidates by B3LYP-D4 in C-PCM water, in PySCF, 3 runs (33 atoms): 525 to 646 s each on 16 vCPUs (AMD EPYC, Intel Xeon).", "vibrations by B3LYP-D4 in C-PCM water, in PySCF, 5 runs (33 atoms): 805 to 1,782 s each on 32 vCPUs (AMD EPYC).", "search by a learned potential (OrbMol-v2) plus a model of solvation, 3 runs (14 to 17 atoms): 71 to 428 s each on 16 vCPUs (AMD EPYC, Intel Xeon).", "relaxation of the lowest candidates by B3LYP-D4 in C-PCM water, in PySCF, 4 runs (8 to 17 atoms): 20 to 276 s each on 4 vCPUs (AMD EPYC).", "vibrations by B3LYP-D4 in C-PCM water, in PySCF, 3 runs (14 to 17 atoms): 126 to 212 s each on 16 vCPUs (AMD EPYC).", "search by a learned potential (OrbMol-v2) plus a model of solvation, 2 runs (8 to 10 atoms): 20 to 161 s each on 4 vCPUs (AMD EPYC).", "vibrations by B3LYP-D4 in C-PCM water, in PySCF, 2 runs (8 to 10 atoms): 59 to 79 s each on 4 vCPUs (AMD EPYC).", "relaxation of the lowest candidates by B3LYP-D4 in C-PCM water, in PySCF (14 atoms): 173 s on 8 vCPUs (Intel Xeon).", "def2-TZVPD single points in PySCF, in four functionals in SMD water, and in ωB97M-V also in C-PCM and a vacuum, 5 runs (33 atoms): 924 to 987 s each on 8 vCPUs (AMD EPYC).", "def2-TZVPD single points in PySCF, in four functionals in SMD water, and in ωB97M-V also in C-PCM and a vacuum, 5 runs (8 to 17 atoms): 67 to 249 s each on 4 vCPUs (AMD EPYC, Intel Xeon)."]}